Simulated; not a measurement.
{"formula": "HoNiSb", "space_group": "F-43m", "property": "Raman spectrum", "method": {"name": "harmonic modes at Γ, from force constants, Born charges and Raman tensors by perturbation theory in r²SCAN, with Placzek's formula for a powder's areas at 532 nm and 300 K, off resonance", "program": "Our DFT code, with our own scripts for the modes, their symmetries and their areas", "known_error": "In our tests on 40 insulators, half of 110 measured Raman lines were met within 1.4%, and nine in ten within 7%; the line of largest area was the one that is measured strongest in 8 of 10 crystals (whose spectra we took from memory), and no efficiency was set against a measured one."}, "notes": ["Strongest means of largest area. Widths aren't calculated, and a narrow line may stand taller.", "Only a few kinds of bond are examined in naming a mode's motion, so it may also stretch others.", "Our tests of these vibrations against measurement had no crystal with a partly filled 4f shell in the core.", "Stability away from Γ wasn't calculated.", "The values leave out spin–orbit coupling.", "The remaining notes are on the crystal's structure and ground state.", "Ho is calculated as trivalent, with its 4f electrons held in the core, so their moment and levels are left out. Its PAW file is pslibrary's, regenerated with an added f projector that was set by agreement with VASP.", "The ground state's values with spin–orbit coupling are our DFT code's without it, plus the changes that VASP finds in r²SCAN, since our DFT code can't add it with our PAW files that hold 4f electrons in the core."], "caution": "Some of these results are doubtful; see the notes after them.", "values": {"lines_allowed_by_symmetry": 2, "strongest_line_cm-1": 177, "strongest_line_percent_of_area": 81, "strongest_line_efficiency_1e-9_per_cm_per_sr": 9100, "total_efficiency_1e-9_per_cm_per_sr": 11000, "lines": [{"frequency_cm-1": 162, "symmetry": "T2", "area_percent_of_strongest": 24, "kinetic_energy_and_motion": "Sb 60%, Ho 40%"}, {"frequency_cm-1": 177, "symmetry": "T2", "area_percent_of_strongest": 100, "kinetic_energy_and_motion": "Ni 83%; stretches Ni–Sb"}], "optical_modes_by_where_symmetry_allows_them": {"Raman and infrared": "2T2"}, "mean_electronic_permittivity": 16.69}, "structure": {"cell": {"a": 6.288}, "sites": [["Ho", "4a", 0, 0, 0], ["Ni", "4c", 0.25, 0.25, 0.25], ["Sb", "4b", 0.5, 0.5, 0.5]], "relaxed_in": "r²SCAN", "starting_structure": "a measured one from the Crystallography Open Database"}, "ground_state": {"method": "r²SCAN", "program": "our DFT code", "energy_above_hull_meV_per_atom": 0, "magnetic_order_without_4f_moments": "none"}, "notes_on_the_results": {"notes": ["With a least direct gap of only 1.32 eV in r²SCAN, the Raman strengths are rough, and in our test a gap of 1.2 eV gave ZnO the wrong strongest line. They grow fast as a gap narrows, so any error in the gap shows in them, and a laser of 2.33 eV that is near the real gap, or above it, gives other strengths, by resonance.", "Polar modes are given at their transverse frequencies, with only the Raman area that is scattered within about 15 cm⁻¹ of those. Their longitudinal and oblique waves scatter at other frequencies, up to 191 cm⁻¹, and are left out of the lines, the total and the shares.", "The remaining notes are on the crystal's structure and ground state.", "Without spin–orbit coupling, a narrow gap in r²SCAN of a compound of Sb, Te, Hg or Tl can be too wide as well as too narrow."]}, "run_times": {"this_property": ["Our DFT code, r²SCAN DFPT Γ-point phonons, permittivity and Born charges with their ground state (3 atoms, 7×7×7 k-mesh, 10×10×10 non-uniform k-mesh for the field's response in a reduced basis): 2.0 min on 4 vCPUs (AMD EPYC).", "Our DFT code, r²SCAN DFPT Raman tensors and χ⁽²⁾ with their ground state (3 atoms, 5×5×5 k-mesh, 8×8×8 non-uniform k-mesh for the field's response in a reduced basis): 2.2 min on 16 vCPUs (AMD EPYC).", "Together these used 44 vCPU-minutes."]}}